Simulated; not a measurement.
{"property": "binding of a point defect to a dislocation", "host": "InP", "host_structure": "zinc-blende", "dislocation": "Lomer edge dislocation", "burgers_vector": "1/2⟨110⟩, 4.18 Å long", "line": "⟨110⟩", "glide_plane": "{001}", "core": "P core", "form": "5/7 ring (rings as seen along the line)", "defect": "P in place of In", "series": ["Substitutes for In, and its vacancy, at the Lomer edge dislocation (P core) in InP, by defect", "P in place of In at the dislocations of InP, by dislocation"], "definition": "The defect's energy in the perfect crystal less that at its best place found at the core, each over the same cell without it, so that a positive value means attraction. The defect is defined by the atoms added and removed, and may take any shape. The main value has the Fermi level at the middle of each method's own gap, and on each side the charge that HSE06 makes stable there, among those found. The cores' own bands keep their filling.", "cell": "A periodic cell of 560 atoms, 16.7 Å long along the line, has two straight dislocations of opposite sign. Each lies 21 Å from the nearest other, and the cell was strained to cancel its mean stress, except along the line. The two cores are chemically unlike, and can carry opposite charges, which shifts each one's electrostatic potential. One dislocation takes the defect.", "method": "Plane-wave PAW DFT in our DFT code, at 0 K, with no vibrations or spin–orbit coupling. Every run has a cutoff of 330 eV (the middle of its fade, and below the program's default for many elements) and Gaussian smearing of 0.01 eV. r²SCAN relaxed the structures, at its own lattice. The values in HSE06 and a dielectric-dependent r²SCAN hybrid (10.3% exact exchange, which is 1/ε∞ in r²SCAN) are single points on those. Each supercell's energy follows our DFT code's search for lower electronic states, magnetic ones included. The reference is a perfect supercell of 576 atoms with the same length along the line. Forces are under 0.02 eV/Å, at the k-point (¼, ¼, ¼). Charged cells have Kumagai and Oba's correction, with r²SCAN's static permittivity (a mean of 12.7), and the two cells are aligned by the potential at the atoms farthest from the cores. A charge counts only where our own test finds its carriers bound to the defect, and not spread through the cell or along a core. A carrier that only a hybrid's own relaxation would trap is missed.", "search": "At the core the learned potential PET-MAD made 55 relaxations, from unlike sites and from random leaps. At each charge of the main search another learned potential relaxed 35 starts. DFT relaxed 19 structures: the lowest of those and some sites picked for their strain or bonding, and at other charges its own lowest and some with a bond opened. The perfect crystal was searched likewise, with 12 in DFT.", "known_errors": "This kind of calculation missed its small check against measurements. In Si, r²SCAN binds neutral O 44% and neutral B 90% more strongly than measured, and neutral Au 53% more weakly, though measurements average over sites. A weaker check of sites, mostly against images of nitride alloys, passed with 9 of 10: in eight cases in GaN, AlN and diamond (four from one experiment) r²SCAN puts the solute on the observed side of the core, as its size alone would, and in GaN it picks the dislocation that gathers more Al, but not the one that gathers more Mg. Binding energies in other hosts, and the charge levels, are unchecked. In 15 repeats, a cell with 1.8 times the atoms changed r²SCAN's binding by 0.025 eV (3%) on average, and by up to 0.08 eV (20%) for a charged dopant in GaAs. In 5, a longer line changed it by 0.016 eV (1%) on average. In 29 random cases, two searches from different seeds, one twice as wide and neither with exchanges of atoms, gave main values within 0.05 eV in 25. For a vacancy and an interstitial in SiC they differed by 0.6 and 0.7 eV (19 and 66%). In 6 cases the energy at some charge differed by over 0.1 eV, so the other charges and the levels are less sure. On 67 bindings in 14 semiconductors, r²SCAN in VASP differed by 0.024 eV (2%) on average, and at most by 0.18 eV (43%), for Cu in InP. That leaves out five in which VASP ended in another spin state, and those in which it gave no value. In 58 tests of r²SCAN, PBEsol and RPBE on small cells, these settings gave forces within 0.5% of those at 600 eV with the default cores.", "doubts": ["A charged defect's binding here includes the electrostatic potential of a charged line, which depends on the distance to the other core, and in a real crystal on its screening.", "Some of these results are doubtful; see the notes after them."], "charge": {"at_the_core": 2, "in_the_perfect_crystal": 2}, "binding_energy_eV": {"r²SCAN": 0.96, "HSE06": 0.98, "dielectric-dependent r²SCAN hybrid": 0.97}, "agreement": "All find attraction. They span 0.02 eV, or 2% of their mean size.", "by_charge": {"+2": {"r²SCAN at the core": "4 P at 2.19–2.20 Å, 0.0 μB", "r²SCAN in the perfect crystal": "4 P at 2.25–2.26 Å, 0.0 μB", "binding_eV": {"r²SCAN": 0.96, "HSE06": 0.98}}, "+1": {"r²SCAN at the core": "not calculated", "r²SCAN in the perfect crystal": "4 P at 2.34–2.37 Å, 1.0 μB"}, "0": {"r²SCAN at the core": "3 P at 2.17–2.37 Å, 0.0 μB", "r²SCAN in the perfect crystal": "3 P at 2.25 Å, 0.0 μB", "binding_eV": {"r²SCAN": 1.36, "HSE06": 1.4}}, "−1": {"r²SCAN at the core": "3 P at 2.19–2.36 Å, 1.0 μB, but not stable while the clean core is neutral, so the core itself may hold these carriers", "r²SCAN in the perfect crystal": "not calculated"}, "−2": {"r²SCAN at the core": "3 P at 2.19–2.21 Å, 0.0 μB, but not stable while the clean core is neutral, so the core itself may hold these carriers", "r²SCAN in the perfect crystal": "leaves electrons in a band"}}, "charge_levels": {"about": "Transitions between the charges that count, in eV above the perfect crystal's valence edge, so with no shallow, hydrogen-like ones. HSE06 has only the charges that r²SCAN makes stable, or nearly so, in or near its gap, at the core or in the crystal. The core's are given only within the window in which the clean core stays neutral, as judged by the clean array's bands and by opening a bond to trap two carriers.", "r²SCAN": {"crystal's_gap": 1.03, "in_the_perfect_crystal": {"+2/+1": 0.7, "+1/0": 0.82}, "window": [0.37, 0.61], "at_the_core": {"+2/0": 0.56}, "binding_eV_with_the_Fermi_level_at_the_window's_ends": [0.96, 1.06]}, "HSE06": {"crystal's_gap": 1.36, "in_the_perfect_crystal": {"+2/+1": 1.0, "+1/0": 1.05}, "window": [0.44, 0.91], "at_the_core": {"+2/0": 0.81}, "binding_eV_with_the_Fermi_level_at_the_window's_ends": [0.98, 1.17]}}, "by_place": {"about": "r²SCAN's binding at each unlike place that it relaxed, with the charge 0 there and in the perfect crystal. It leaves out 2 where the defect didn't hold that charge or the other dislocation changed, which may be lower. ", "columns": ["x from the core's middle (Å)", "y", "the clean site's volume (% over the crystal's)", "nearest atoms", "binding (eV)"], "rows": [[-1.8, 1.7, -5.1, "3 P at 2.17–2.37 Å", 1.36], [-2.0, 1.6, -5.1, "4 P at 2.20–2.62 Å", 1.29], [9.4, 0.8, 0.7, "3 P at 2.23–2.25 Å", 1.22], [-1.1, 3.9, -8.1, "3 P at 2.19–2.20 Å", 0.57], [-10.2, 6.9, -0.2, "3 P at 2.27–2.29 Å", 0.34, "between the dislocations"], [-0.2, -4.7, 14.6, "3 P at 2.31–2.49 Å", 0.32]]}, "structures_in_r²SCAN": {"about": "Of the main states. Atoms are given in Å from the guest, with z along the line, and at the core y normal to {001}. The crystal's nearest neighbours are 2.56 Å apart. A Löwdin charge depends on its basis, and suits only a comparison of the two places.", "clean_core": {"period_ang": 4.18, "in_8.35_ang_of_line": {"rings_of_3_4_5_or_7_atoms": {"5": 4, "7": 4}, "atoms_without_their_four_usual_neighbours": {"P bonded to 3 In and 1 P": 4}}, "shortest_and_longest_bonds_ang": {"In–P": [2.47, 2.72], "P–P": [2.23, 2.23]}, "least_and_greatest_bond_angle_deg": [92, 129]}, "at_the_core": {"ang_from_the_core's_middle": 4.7, "side": "the extra half-plane's (compressed)", "clean_site's_Voronoi_volume_percent_over_the_crystal's": -8.1, "clean_site's_neighbours": {"P": 4}, "electron's_potential_energy_at_the_clean_site_over_the_far_atoms'_eV": 0.08, "nearest_atoms": "4 P at 2.19–2.20 Å", "ang_off_its_site": 0.06, "host_atoms_that_moved_over_0.3_bonds": 0, "Lowdin_charge_e": 0.56, "moment_added_to_the_cell_muB": 0.0, "charge_correction_eV": 0.23, "atoms": ["P 0.00 0.00 0.00", "P 0.00 -1.16 -1.86", "P 0.00 -1.17 1.85", "P -1.83 1.21 0.00", "P 1.84 1.21 0.00", "In -3.94 -0.30 0.00", "In 3.94 -0.30 0.00", "In 2.04 2.74 -2.09", "In -2.04 2.74 2.10", "In 2.04 2.74 2.10", "In -2.04 2.74 -2.10", "In -1.79 -2.99 -2.02", "In -1.79 -2.99 2.01", "In 1.79 -2.99 -2.01", "In 1.79 -2.99 2.01", "In 0.00 0.11 4.13", "In 0.00 0.12 -4.14", "P -1.11 -4.43 0.00", "P 1.12 -4.43 0.00"]}, "in_the_perfect_crystal": {"nearest_atoms": "4 P at 2.25–2.26 Å", "ang_off_its_site": 0.0, "host_atoms_that_moved_over_0.3_bonds": 0, "Lowdin_charge_e": 0.51, "moment_added_to_the_cell_muB": 0.0, "charge_correction_eV": 0.22, "atoms": ["P 0.00 0.00 0.00", "P 0.00 2.25 0.00", "P -2.13 -0.75 0.00", "P 1.06 -0.75 -1.85", "P 1.06 -0.75 1.85", "In -1.22 3.34 -2.11", "In -3.56 0.04 -2.11", "In 3.61 0.04 -2.03", "In 3.61 0.04 2.03", "In 2.44 3.34 0.00", "In -3.56 0.04 2.12", "In 1.17 -3.42 2.03", "In -1.22 3.34 2.12", "In 1.17 -3.42 -2.02", "In -2.34 -3.42 0.00", "In -0.05 0.04 -4.15", "In -0.05 0.04 4.16"]}}, "notes_on_the_results": {"doubts": ["So whatever happens over about 5 Å from a core may owe more to the cell than to a lone dislocation."]}, "run_times": ["r²SCAN relaxation of the host alone in the dipole's cell, with a search for lower electronic states, in our DFT code (560 atoms): 52 s on one H200.", "a search of a defect's sites and shapes, with the learned potential PET-MAD, 2 runs (560 to 576 atoms): 266 to 280 s each on 16 vCPUs (AMD EPYC).", "r²SCAN relaxation of the defect in the dipole's cell, with a search for lower electronic states, in our DFT code, 19 runs (560 atoms): 50 to 331 s each on one H100.", "relaxations with a learned potential, and not DFT, 8 runs (560 to 576 atoms): 4 to 7 s each on one shared H100.", "r²SCAN relaxation of the host after the guest has left, in the dipole's cell, with a search for lower electronic states, in our DFT code, 6 runs (560 atoms): 46 to 66 s each on one H100.", "HSE06 single point of the defect in the dipole's cell, with a search for lower electronic states, in our DFT code, 4 runs (560 atoms): 110 to 143 s each on one H100.", "HSE06 single point of the host alone in the dipole's cell, with a search for lower electronic states, in our DFT code (560 atoms): 99 s on one H200.", "r²SCAN relaxation of carriers that the clean core traps, in the dipole's cell, with a search for lower electronic states, in our DFT code, 2 runs (560 atoms): 76 to 107 s each on one H200.", "dielectric-dependent r²SCAN hybrid single point of the defect in the dipole's cell, with a search for lower electronic states, in our DFT code (560 atoms): 144 s on one H100.", "dielectric-dependent r²SCAN hybrid single point of the host alone in the dipole's cell, with a search for lower electronic states, in our DFT code (560 atoms): 132 s on one H200.", "r²SCAN relaxation of the host alone in the perfect supercell, with a search for lower electronic states, in our DFT code (576 atoms): 46 s on one H100.", "r²SCAN relaxation of the defect in the perfect supercell, with a search for lower electronic states, in our DFT code, 12 runs (576 atoms): 49 to 137 s each on one H100.", "HSE06 single point of the defect in the perfect supercell, with a search for lower electronic states, in our DFT code, 3 runs (576 atoms): 130 to 138 s each on one H100.", "HSE06 single point of the host alone in the perfect supercell, with a search for lower electronic states, in our DFT code (576 atoms): 111 s on one H200.", "dielectric-dependent r²SCAN hybrid single point of the defect in the perfect supercell, with a search for lower electronic states, in our DFT code (576 atoms): 163 s on one H100.", "dielectric-dependent r²SCAN hybrid single point of the host alone in the perfect supercell, with a search for lower electronic states, in our DFT code (576 atoms): 148 s on one H200."]}